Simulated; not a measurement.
{"formula": "Zn4InGaO7", "space_group": "P6_3/mmc", "property": "refractive index and optical absorption", "method": {"name": "r²SCAN by independent particles, moved to HSE06's gap, without excitons, local fields, phonons or spin–orbit coupling", "program": "dft", "known_error": "In our tests on 54 crystals with direct gaps over 1.2 eV, it missed the refractive index measured below the gap by 3% on average, while Abbe numbers were about a quarter too high, and absorption near the edge was often only half the measured."}, "notes": ["The onsets share the error of HSE06's gap. In our tests on 31 oxides and halides of Zn, Cd, Ga, In, Ge, Sn or Sb, HSE06's gap was nearly always narrower than the measured one, by 0.55 eV on average.", "The remaining notes are on the crystal's structure and ground state.", "The gap of an oxide of Zn, Cd, In or tetravalent Sn in r²SCAN is often half the real one."], "values": {"refractive_index_at_long_wavelengths": 1.92, "electronic_permittivity": 3.7, "refractive_index_at_589_nm": 1.99, "refractive_index_at_589_nm_by_polarisation": {"across c": 1.99, "along c": 1.98}, "birefringence_at_long_wavelengths": 0.003, "birefringence_at_589_nm": 0.005, "abbe_number": 15, "onset_of_direct_absorption_at_1_per_μm_eV": 2.84, "onset_above_band_gap_eV": 0.05, "onset_of_direct_absorption_at_10_per_μm_eV": 4.13, "direct_absorption_at_589_nm_per_μm": 0, "efficiency_of_an_ideal_solar_cell_0.5_μm_thick_by_direct_absorption_percent": 6.3}, "structure": {"cell": {"a": 3.279, "c": 32.831}, "sites": [["Zn", "4e", 0, 0, 0.1713], ["Zn", "4f", "1/3", "2/3", 0.0928], ["In", "2a", 0, 0, 0], ["Ga", "2c", "1/3", "2/3", 0.25], ["O", "2b", 0, 0, 0.25], ["O", "4e", 0, 0, 0.1114], ["O", "4f", "1/3", "2/3", 0.0331], ["O", "4f", "1/3", "2/3", 0.19]], "relaxed_in": "r²SCAN", "starting_structure": "a calculated one from the Materials Project"}, "ground_state": {"method": "r²SCAN", "program": "dft", "energy_above_hull_meV_per_atom": 13, "magnetic_order": "none"}, "notes_on_the_results": {"notes": ["Every transition is moved up by 1.25 eV, which makes the least direct gap 2.79 eV, as in HSE06. That is also its band gap.", "The transition across r²SCAN's least direct gap, at Γ, is allowed: its Kane energy 2|p|²/m is 2.5 eV, as a mean over polarisations (3.7 across c and 0.00 along c). That is summed over the 8 transitions within about 0.03 eV of the lowest.", "Some polarisation reaches 1 per μm at 2.83 eV, and at 3.12 eV all of them do, a spread of 0.29 eV. By axis, it is first reached at 2.83 eV across c and 3.12 eV along c.", "Sunlight (AM1.5G) offers 3.2 mA/cm² above the band gap of 2.79 eV, of which a film 500 nm thick on a mirror, with no reflection at its front, absorbs 2.8. With only the radiative loss of a perfect absorber with that gap, a film's efficiency would be 6.3%."]}, "run_times": {"this_property": ["HSE06 single point (26 atoms, 49 k-points): 88 s on 16 vCPUs (AMD EPYC).", "r²SCAN single point with independent-particle optics, 2 runs (26 atoms, 81 k-points): 27 s (1 k-point for the optics, 36 empty bands) and 12 min (70 empty bands) on 4 vCPUs.", "Together these used 74 vCPU-minutes."]}}